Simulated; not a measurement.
{"formula": "Na2PtIr2Se6", "space_group": "C2/m", "property": "Mössbauer parameters", "of": {"nucleus": "193Ir"}, "method": {"name": "r²SCAN", "program": "dft", "known_error": "These runs use's own PAW data, which differ from the ground state's."}, "notes": ["Spin–orbit coupling is left out, which can move the gradients at and beside Pt and Ir. In our tests it moved some heavy elements' by next to nothing, and Bi's in Bi₂Se₃ by over half."], "structure": {"cell": {"a": 6.513, "b": 11.311, "c": 7.055, "beta": 107.7}, "sites": [["Na", "4g", 0, 0.1634, 0], ["Pt", "2c", 0, 0, 0.5], ["Ir", "4h", 0, 0.3322, 0.5], ["Se", "4i", 0.2728, 0, 0.3103], ["Se", "8j", 0.2293, 0.1678, 0.6877]], "relaxed_in": "r²SCAN", "starting_structure": "a calculated one from the Alexandria database"}, "values": {"sites": {"Ir": {"isomer_shift_mm_per_s": -0.84, "quadrupole_splitting_mm_per_s": 1.61, "Vzz_1e21_V_per_m2": 10.3, "asymmetry": 0.24, "Vzz_axis": "at 63° to its shortest bond (to Se)"}}}, "ground_state": {"method": "r²SCAN", "program": "dft", "energy_above_hull_meV_per_atom": 14, "magnetic_order": "none"}, "notes_on_the_results": {"notes": ["The parameters are for atoms at rest. Velocities are for the γ ray of 73 keV. The splitting has the sign of eQVzz, for the ground level's tabulated quadrupole moment Q of +751 mb (Stone, IAEA, INDC(NDS)-0833, 2021).", "By Löwdin's projections in the DFT code, Ir's d orbitals hold 7.92 electrons, and dxy + dx²−y² − (dxz + dyz)/2 − dz² is −0.05, with z along the axis of Vzz. These counts move charge from anions to cations, so they compare only between sites with like neighbours, and to about 0.03 electron. A positive imbalance makes Vzz more positive, but uneven p orbitals, which aren't counted, often outweigh it.", "The isomer shift is against Ir metal, from the density at the nucleus by a straight line that is fitted to the measured shifts of 7 sites. So few sites make the known error itself unsure, and five of them are complex ions, which we calculated in salts of our own choice.", "The remaining notes are on the crystal's structure and ground state.", "At its size, the gap in r²SCAN is typically 20 to 40% too narrow, by our tests, and can be under half the real one."]}, "run_times": {"this_property": ["r²SCAN single point with electric field gradients (11 atoms, 160 k-points): 54 s on 4 vCPUs (Intel Xeon).", "r²SCAN single point (11 atoms, 160 k-points): 66 s on 4 vCPUs (Intel Xeon).", "Together these used 8.0 vCPU-minutes."]}}